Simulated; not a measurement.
{"formula": "CaAl12O19", "space_group": "P6_3mc", "property": "band gap under pressure", "method": {"name": "r²SCAN, from cells of slightly less and more volume with the shape and atoms relaxed, at 0 K", "program": "dft", "known_error": "In our tests of r²SCAN on nine mostly stiff crystals without moments, the gap's dE/d ln V was on average 1.0 eV from the measured one and its dE/dP 7 meV per GPa, though a soft crystal's error per GPa can be many times that."}, "notes": ["The remaining notes are on the crystal's structure and ground state.", "The gap in r²SCAN is typically 20 to 30% too narrow, by our tests."], "caution": "Some of these results are doubtful; see the notes after them.", "values": {"gap_slope_with_pressure_meV_per_GPa": null, "gap_slope_with_log_volume_eV": null, "least_direct_gap_slope_with_log_volume_eV": null, "hydrostatic_bulk_modulus_GPa": null}, "structure": {"cell": {"a": 5.557, "c": 21.905}, "sites": [["Ca", "2b", "1/3", "2/3", 0.0007], ["Al", "2a", 0, 0, 0.0143], ["Al", "2a", 0, 0, 0.2553], ["Al", "2b", "1/3", "2/3", 0.2832], ["Al", "2b", "1/3", "2/3", 0.4466], ["Al", "2b", "1/3", "2/3", 0.5644], ["Al", "2b", "1/3", "2/3", 0.7271], ["Al", "6c", 0.1677, 0.8323, 0.8645], ["Al", "6c", 0.1693, 0.8307, 0.1463], ["O", "2a", 0, 0, 0.1048], ["O", "2a", 0, 0, 0.4027], ["O", "2b", "1/3", "2/3", 0.2005], ["O", "2b", "1/3", "2/3", 0.8097], ["O", "6c", 0.1547, 0.8453, 0.7026], ["O", "6c", 0.1556, 0.8444, 0.3067], ["O", "6c", 0.1811, 0.8189, 0.5059], ["O", "6c", 0.4965, 0.5035, 0.9047], ["O", "6c", 0.497, 0.503, 0.1064]], "relaxed_in": "r²SCAN", "starting_structure": "a calculated one from the Alexandria database"}, "ground_state": {"method": "r²SCAN", "program": "dft", "energy_above_hull_meV_per_atom": 2, "band_gap_eV": 5.42, "magnetic_order": "none"}, "notes_on_the_results": {"notes": ["Under pressure the structure rearranges, with atoms moving by up to 0.12 Å, so the numbers that follow may be far off, and don't count as results. With 2% less and more volume (steps of 0.02 in ln V), and the shape and atoms relaxed, the pressure changes by +4.01 and −3.79 GPa, which is a bulk modulus of 195 GPa. Each 1% of volume changes a by 0.23% and c by 0.54%. The r²SCAN gap changes by +110 meV when squeezed and by −127 meV when stretched. Those make no single slope. The squeezed side alone gives a dE/d ln V of −5.52 eV and the stretched side −6.36, and neither counts as a result. The least direct gap changes by +110 meV when squeezed and by −127 meV when stretched. Those make no single slope. The squeezed side alone gives a dE/d ln V of −5.52 eV and the stretched side −6.36, and neither counts as a result."]}, "run_times": {"this_property": ["r²SCAN relaxation in a fixed cell, 7 runs (64 atoms, 98 k-points): from 39 s (2 steps) to 88 s (6 steps) on 16 vCPUs (AMD EPYC), summing to 7.3 min.", "r²SCAN single point with band energies, 3 runs (64 atoms, bands at 18 k-points): from 17 s to 22 s (both of those: 32 k-points) on 16 vCPUs (AMD EPYC), summing to 58 s.", "Together these used 2.2 vCPU-hours."]}}